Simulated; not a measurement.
{"formula": "Na2Mn(SO4)2·4H2O", "space_group": "P2_1/c", "property": "band gap and magnetic moments under pressure", "method": {"name": "r²SCAN+U (U = 1.7 eV on Mn), from cells of slightly less and more volume with the shape and atoms relaxed, at 0 K", "program": "dft", "known_error": "In our tests of r²SCAN on nine mostly stiff crystals without moments, the gap's dE/d ln V was on average 1.0 eV from the measured one and its dE/dP 7 meV per GPa, though a soft crystal's error per GPa can be many times that, and those tests say nothing of a magnet's slopes."}, "notes": ["The remaining notes are on the crystal's structure and ground state.", "In our tests on oxides of divalent Mn or Ni, the gap in r²SCAN with a U was mostly too narrow, by up to 1.8 eV.", "r²SCAN+U can choose the wrong magnetic order, or give one to a crystal that really has none."], "caution": "Some of these results are doubtful; see the notes after them.", "values": {"gap_slope_with_pressure_meV_per_GPa": -5.9, "gap_slope_with_log_volume_eV": 0.22, "least_direct_gap_slope_with_log_volume_eV": 0.22, "log_moment_slope_with_log_volume": 0.0, "hydrostatic_bulk_modulus_GPa": 36.6}, "structure": {"cell": {"a": 5.479, "b": 8.338, "c": 11.187, "beta": 99.38}, "sites": [["Na", "4e", 0.1213, 0.0752, 0.3652], ["Mn", "2a", 0, 0, 0], ["H", "4e", 0.2439, 0.7173, 0.0142], ["H", "4e", 0.2212, 0.6426, 0.3363], ["H", "4e", 0.2375, 0.0448, 0.8112], ["H", "4e", 0.3366, 0.7066, 0.6386], ["S", "4e", 0.3806, 0.2089, 0.6364], ["O", "4e", 0.1261, 0.5421, 0.3281], ["O", "4e", 0.1862, 0.7216, 0.5789], ["O", "4e", 0.2148, 0.0833, 0.5785], ["O", "4e", 0.3259, 0.1353, 0.0743], ["O", "4e", 0.3556, 0.2242, 0.767], ["O", "4e", 0.3559, 0.6682, 0.8691]], "relaxed_in": "r²SCAN+U (U = 1.7 eV on Mn)", "starting_structure": "a measured one from the Crystallography Open Database"}, "ground_state": {"method": "r²SCAN+U", "program": "dft", "energy_above_hull_meV_per_atom": 0, "band_gap_eV": 4.46, "magnetic_order": "ferromagnetic", "kind_of_order_is_decided_in_this_method": false}, "notes_on_the_results": {"notes": ["With 2% less and more volume (steps of 0.02 in ln V), and the shape and atoms relaxed, in the same magnetic order, the pressure changes by +0.78 and −0.69 GPa, which is a bulk modulus of 36.6 GPa. Each 1% of volume changes a by 0.32%, b by 0.40% and c by 0.28%, and the angles too.", "The r²SCAN+U gap changes by −6 meV when squeezed and by +3 meV when stretched, so dE/d ln V is 0.22 eV and dE/dP is −5.9 meV per GPa. The two sides differ, so that slope is rough.", "The gap stays direct, so the least direct gap has nearly the same slope.", "The integral of the spin density's size, which is 0.20 μB per atom, changes by 0.00% when squeezed and by 0.00% when stretched, so d ln m/d ln V is 0.00. The net moment doesn't change.", "A slope of under 1 eV in the volume is within the method's error, so even its sign is unsure.", "The remaining notes are on the crystal's structure and ground state.", "The magnetic order is undecided, since the lowest states are too close to rank with confidence.", "The gap depends on the order: in r²SCAN+U and on the same k-points, another state, with opposed spins and no net moment, has a gap that is 0.11 eV wider."]}, "run_times": {"this_property": ["r²SCAN+U relaxation in a fixed cell, 7 runs (50 atoms, 84 k-points, spin-polarised): from 44 s (2 steps) to 2.5 min (6 steps) on 16 vCPUs (AMD EPYC), summing to 9.4 min.", "r²SCAN+U single point with band energies, 3 runs (50 atoms, 84 k-points, bands at 28 k-points, spin-polarised): 39 to 44 s each on 16 vCPUs (AMD EPYC), summing to 2.1 min.", "Together these used 3.1 vCPU-hours."]}}